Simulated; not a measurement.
{"formula": "AgAuF5", "space_group": "C2/c", "property": "refractive index and optical absorption", "method": {"name": "r²SCAN+rVV10 by independent particles, moved to HSE06's gap, without excitons, local fields, phonons or spin–orbit coupling", "program": "dft", "known_error": "We have no test on magnets, and in our tests on 54 other crystals with direct gaps over 1.2 eV, it missed the refractive index measured below the gap by 3% on average."}, "notes": ["The onsets share the error of HSE06's gap. We have no test on such magnets, and in our tests on 44 magnetic insulators of 3d metals HSE06 missed the measured gap by 0.7 eV on average.", "The remaining notes are on the crystal's structure and ground state.", "Without a U, the gap in r²SCAN+rVV10 of a compound with moments on an open d shell can be several times too narrow.", "r²SCAN+rVV10 can choose the wrong magnetic order, or give one to a crystal that really has none."], "caution": "Some of these results are doubtful; see the notes after them.", "structure": {"cell": {"a": 6.434, "b": 7.357, "c": 7.851, "beta": 90.61}, "sites": [["Ag", "4a", 0, 0, 0], ["Au", "4e", 0, 0.4303, 0.25], ["F", "4e", 0, 0.9179, 0.25], ["F", "8f", 0.1362, 0.2423, 0.3814], ["F", "8f", 0.1432, 0.395, 0.8935]], "relaxed_in": "r²SCAN+rVV10", "starting_structure": "a calculated one from the Alexandria database"}, "values": {"refractive_index_at_long_wavelengths": 2.1, "electronic_permittivity": 4.43, "refractive_index_at_589_nm": 2.42, "refractive_index_at_589_nm_by_polarisation": {"at 5° from a": 1.82, "along b": 2.09, "nearly perpendicular to the ab plane": 3.15}, "birefringence_at_long_wavelengths": 0.792, "birefringence_at_589_nm": 1.333, "abbe_number": null, "onset_of_direct_absorption_at_1_per_μm_eV": 2.62, "onset_above_band_gap_eV": 0.08, "onset_of_direct_absorption_at_10_per_μm_eV": 2.66, "direct_absorption_at_589_nm_per_μm": 0, "efficiency_of_an_ideal_solar_cell_0.5_μm_thick_by_direct_absorption_percent": 9.9}, "ground_state": {"method": "r²SCAN+rVV10", "program": "dft", "energy_above_hull_meV_per_atom": 37, "magnetic_order": "antiferromagnetic"}, "notes_on_the_results": {"notes": ["Every transition is moved up by 1.79 eV, which makes the least direct gap 2.62 eV, as in HSE06. The band gap in HSE06 is 2.54 eV, and without phonons nothing is absorbed between the two.", "The transition across r²SCAN+rVV10's least direct gap is forbidden or nearly so: its Kane energy 2|p|²/m is under 0.01 eV. No transition at that point up to 3.0 eV higher has a mean Kane energy of 1 eV. But absorption is strong just above that gap, so the transition across the least direct gap doesn't describe the edge.", "The polarisations' onsets lie close together: their spread, from where one reaches 1 per μm to where all do, is 0.07 eV.", "Up to 10 eV, the mean ε₂, smoothed by 0.1 eV, has peaks of 10 at 2.8 eV, 1.8 at 4.6 eV, 2.2 at 6.5 eV and 4.3 at 8.3 eV.", "The mean index rises by 0.7480 from 656 to 486 nm, for an Abbe number of 1.9, which doesn't count, since the crystal absorbs at or near those wavelengths.", "Sunlight (AM1.5G) offers 5.7 mA/cm² above the band gap of 2.54 eV, of which a film 500 nm thick on a mirror, with no reflection at its front, absorbs 4.8 by direct transitions. With only the radiative loss of a perfect absorber with that gap, a film's efficiency would be 9.9%. That is as uncertain as the absorption near the edge.", "The shift exceeds the gap that it corrects, so the strength of the absorption near the edge is uncertain. Where that absorption is strong, the index is uncertain too, even at long wavelengths. In a magnet one shift for all transitions is crude, and those within an ion's own shell, which colour many such crystals, are missing. If p, d or f levels of Au form a band edge, spin–orbit coupling mixes them, which can brighten a weak or forbidden transition, though not one that parity forbids.", "The remaining notes are on the crystal's structure and ground state.", "Another structure of this formula, one built by analogy with a form of CuAuF₅, in space group P-1, lies 30 meV per atom below the crystal."]}, "run_times": {"this_property": ["HSE06 single point with band energies (28 atoms, 24 k-points, bands at 6 k-points, spin-polarised): 1.8 min on 16 vCPUs (AMD EPYC).", "r²SCAN+rVV10 single point with independent-particle optics (28 atoms, 120 k-points, 60-point k-mesh for the optics, 227 bands, k·p interpolation between the k-points, spin-polarised): 86 s on 16 vCPUs (AMD EPYC).", "r²SCAN+rVV10 single point with independent-particle optics (28 atoms, 120 k-points, 1 k-point for the optics, 36 empty bands, spin-polarised): 60 s on 16 vCPUs (AMD EPYC).", "Together these used 68 vCPU-minutes."]}}